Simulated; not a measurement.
{"formula": "Pa6NpN12", "space_group": "R-3", "property": "refractive index and optical absorption", "method": {"name": "r²SCAN by independent particles, moved to HSE06's gap, without excitons, local fields, phonons or spin–orbit coupling", "program": "dft", "known_error": "We have no test on magnets, and in our tests on 54 other crystals with direct gaps over 1.2 eV, it missed the refractive index measured below the gap by 3% on average."}, "notes": ["Spin–orbit coupling, which is left out, splits a partly filled f shell, and may change the gap and this spectrum markedly.", "The onsets share the error of HSE06's gap. We have no test on such magnets, and in our tests on four magnetic dioxides of actinides HSE06 missed the measured gap by 0.3 eV on average.", "The remaining notes are on the crystal's structure and ground state.", "Few compounds of Pa have been made, so a missing competing phase is likelier than usual.", "A partly filled 5f shell has several states in r²SCAN, and a calculation can end in one that is up to 0.1 eV per atom above the lowest, with another gap and another ranking of the magnetic orders.", "The ground state's moments on neptunium are the spins alone, without the orbital moments that spin–orbit coupling brings. The real moments on neptunium, and their order, may be quite different, or they may vanish.", "r²SCAN puts the filled 5f levels of neptunium too high and the empty ones too low, so the real gap may be much wider than r²SCAN's.", "With spin–orbit coupling a gap in r²SCAN is usually too narrow, so it needn't be nearer the real one than the gap without.", "r²SCAN can choose the wrong magnetic order, or give one to a crystal that really has none."], "caution": "The crystal's structure or ground state is in some doubt; see the notes after the results.", "structure": {"cell": {"a": 10.048, "c": 9.432}, "sites": [["Pa", "18f", 0.0477, 0.2558, 0.6558], ["Np", "3a", 0, 0, 0], ["N", "18f", 0.0329, 0.2252, 0.4005], ["N", "18f", 0.0401, 0.2075, 0.895]], "relaxed_in": "r²SCAN", "starting_structure": "a calculated one from the Alexandria database"}, "values": {"refractive_index_at_long_wavelengths": 2.93, "electronic_permittivity": 8.59, "refractive_index_at_589_nm": 3.16, "refractive_index_at_589_nm_by_polarisation": {"across c": 3.19, "along c": 3.1}, "birefringence_at_long_wavelengths": 0.065, "birefringence_at_589_nm": 0.084, "abbe_number": 9.9, "onset_of_direct_absorption_at_1_per_μm_eV": 2.91, "onset_above_band_gap_eV": 0.1, "onset_of_direct_absorption_at_10_per_μm_eV": 3.25, "direct_absorption_at_589_nm_per_μm": 0, "efficiency_of_an_ideal_solar_cell_0.5_μm_thick_by_direct_absorption_percent": 4.6}, "ground_state": {"method": "r²SCAN", "program": "dft", "energy_above_hull_meV_per_atom": 0, "magnetic_order": "antiferromagnetic"}, "notes_on_the_results": {"notes": ["Every transition is moved up by 1.14 eV, which makes the least direct gap 2.86 eV, as in HSE06. The band gap in HSE06 is 2.80 eV, and without phonons nothing is absorbed between the two.", "The transition across r²SCAN's least direct gap is forbidden or nearly so: its Kane energy 2|p|²/m is under 0.01 eV. The first transition at that point whose mean Kane energy is 1 eV or more lies 1.21 eV higher.", "Some polarisation reaches 1 per μm at 2.88 eV, and at 3.17 eV all of them do, a spread of 0.28 eV. By axis, it is first reached at 3.17 eV across c and 2.88 eV along c. In between, the strongest absorption falls back to 0.57 per μm, at 3.05 eV.", "Up to 10 eV, the mean ε₂, smoothed by 0.1 eV, has a peak of 13 at 4.2 eV.", "Sunlight (AM1.5G) offers 3.1 mA/cm² above the band gap of 2.80 eV, of which a film 500 nm thick on a mirror, with no reflection at its front, absorbs 2.0 by direct transitions. With only the radiative loss of a perfect absorber with that gap, a film's efficiency would be 4.6%.", "In a magnet one shift for all transitions is crude, and those within an ion's own shell, which colour many such crystals, are missing. With Pa and Np, spin–orbit coupling could lower the edge by anything from almost nothing to about 1.2 eV, and no value from this spectrum is corrected for that. If p, d or f levels of Pa and Np form a band edge, spin–orbit coupling mixes them, which can brighten a weak or forbidden transition, though not one that parity forbids, and can shrink the spread between polarisations. r²SCAN misplaces the f levels of Pa and Np, so the transitions from or to them are unreliable.", "The remaining notes are on the crystal's structure and ground state.", "The ground state's band edges weren't searched for again with spin–orbit coupling, so its gap with that may be too wide."]}, "run_times": {"this_property": ["HSE06 single point with band energies, 2 runs (38 atoms, 3×3×3 k-mesh, bands at 5 k-points, spin-polarised): 12 to 19 min each on 32 vCPUs (Intel Xeon).", "PBEsol+U single point, 2 runs (38 atoms, 9 k-points, spin-polarised): 44 to 56 s each on 4 vCPUs (Intel Xeon).", "PBEsol+U search for the lowest filling of the orbitals (38 atoms, 9 k-points, spin-polarised, light settings): 98 s on 4 vCPUs (Intel Xeon).", "r²SCAN single point with independent-particle optics, 2 runs (38 atoms, 80 k-points, spin-polarised): 78 s (1 k-point for the optics, 223 empty bands) and 30 min (284 empty bands, k·p interpolation between the k-points) on 16 vCPUs.", "Together these used 25 vCPU-hours."]}}